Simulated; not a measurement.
{"formula": "Tl2SiS3", "space_group": "P-1", "property": "point defect", "of": {"defect": "N on S's site", "site": ["S", "2i", 0.479, 0.7511, 0.9962]}, "method": {"name": "HSE06 supercell at one k-point, with the atoms held where r²SCAN+rVV10 left them after a search in PBEsol, and corrected for its size", "program": "VASP 6.6.1, with our DFT code for the band gap and the permittivities, and pydefect 0.10.1 for the correction", "known_error": "Only two deep acceptors' levels were checked, which were 0.06 and 0.13 eV deeper than measured; it binds localised holes less deeply than our study in r²SCAN, by up to 2 eV in the widest gaps."}, "notes": ["Charges from +3 to −1 were calculated, in a supercell of 48 atoms whose images lie 10.7 Å apart. There, at one mean-value k-point, away from Γ, VASP relaxed 18 defect structures with PBEsol, and then, with r²SCAN+rVV10, the best at each charge that the defect held. A relaxation stops, often at its first step in the second functional, once it is predicted to gain under 4 meV more in the first or 8 meV in the second, and that gain is counted. One that runs out of steps may have up to 50 meV left. The size correction (after Kumagai and Oba) uses a static permittivity of 12 to 22 by axis. Of three sites it is on the one that is lowest at a charge of −1, by 1.07 and 1.24 eV in PBEsol. Its other charges were started only there, and on another site its levels may differ.", "Only the nearest neighbours are listed, so longer bonds may be left out.", "In such a compound of Tl, HSE06's gap may be too wide as well as too narrow, and the levels' depths err with it.", "The remaining notes are on the crystal's structure and ground state.", "The gap in r²SCAN+rVV10 is typically 20 to 30% too narrow, by our tests.", "With spin–orbit coupling a gap in r²SCAN+rVV10 is usually too narrow, so it needn't be nearer the real one than the gap without."], "caution": "Some of these results are doubtful; see the notes after them.", "structure": {"cell": {"a": 6.549, "b": 6.681, "c": 8.328, "alpha": 68.2, "beta": 90.86, "gamma": 68.52}, "sites": [["Tl", "2i", 0.0592, 0.1115, 0.1713], ["Tl", "2i", 0.3112, 0.2574, 0.6098], ["Si", "2i", 0.4538, 0.4318, 0.1789], ["S", "2i", 0.1277, 0.5076, 0.2269], ["S", "2i", 0.2996, 0.7474, 0.5977], ["S", "2i", 0.479, 0.7511, 0.9962]], "relaxed_in": "r²SCAN+rVV10", "starting_structure": "a calculated one from the Materials Project"}, "values": {"host_band_gap_eV": 2.64, "stable_charges": [0, -1], "further_charges_may_be_stable": true, "transition_levels": [{"charges": "0/-1", "above_valence_band_eV": null, "below_conduction_band_eV": null}]}, "ground_state": {"method": "r²SCAN+rVV10", "program": "our DFT code", "energy_above_hull_meV_per_atom": 0, "magnetic_order": "none"}, "notes_on_the_results": {"notes": ["VASP then ran HSE06 on two of the defect's structures and on the perfect cell, with the atoms held. Those are the states that were stable in r²SCAN or might become so, and the hybrid hasn't tested any other charge. The valence-band top is the perfect cell's highest level, moved by r²SCAN's step from its k-point to the true top, and the gap of 2.6 eV is HSE06's by our DFT code. These values leave out spin–orbit coupling, which narrows the ground state's gap by 0.13 eV.", "As the Fermi level rises through the gap, the defect's charge goes from 0 to −1. (0/−1) isn't settled: at a charge of 0, the study in r²SCAN, with self-interaction taken out, traps its hole, and the hybrid binds it less than that study does, and by under 0.6 eV if at all, on a structure from that study. It isn't known whether the defect can turn positive.", "Counting from the valence-band top, the study from r²SCAN+rVV10's energies, in the same gap, has (0/−1) at 0.47 eV. That study's energy at a charge of 0 isn't plain r²SCAN's, whose self-interaction tends to spread a carrier. The trapped hole's energy is taken from its orbital, as calculated in the same structure without that carrier.", "At a charge of −1, it has 2 Si at 1.70 Å, where S had 2 Si at 2.18 Å, and lies 0.5 Å off the site.", "With self-interaction taken out, the study in r²SCAN traps a hole 0.47 eV from the valence-band top, at a charge of 0. Methods can differ by half an eV or more on such a carrier, even on one structure.", "At a charge of +3 at least one starting structure didn't settle, or rearranged the whole cell, and is left out.", "These further numbers aren't settled. A state at a charge of 0 isn't counted, since a carrier is bound less than in r²SCAN with its self-interaction taken out. If it is counted, then by HSE06's own states, at 0 and −1, (0/−1) lies 0.24 eV above the valence-band top.", "No starting structure put a second hole into the first one's distortion, so a state with two may lie lower than any here, which would deepen its level or add one.", "The remaining notes are on the crystal's structure and ground state.", "Learned potentials relaxed some other structures of this formula and put them higher, and DFT didn't calculate them, so one may still be lower."]}, "run_times": {"this_property": ["Our DFT code, r²SCAN single point (12 atoms, 36 k-points): 9 s on 4 vCPUs (AMD EPYC).", "Our DFT code, r²SCAN single point (12 atoms, 120 k-points): 8 s on 16 vCPUs (AMD EPYC).", "Our DFT code, r²SCAN single point with band energies, 2 runs (12 atoms, 36 k-points): 6 s (bands at 53 k-points) and 10 s (bands at 102 k-points) on 16 vCPUs (AMD EPYC).", "Our DFT code, r²SCAN single point with band energies, 2 runs (12 atoms, 36 k-points): 12 s (bands at 15 k-points) and 16 s (bands at 30 k-points) on 4 vCPUs (AMD EPYC).", "Our DFT code, HSE06 single point with band energies (12 atoms, 36 k-points, bands at 4 k-points): 2.4 min on 16 vCPUs (AMD EPYC).", "Our DFT code, r²SCAN single point with band energies (12 atoms, 60 k-points, bands at 4 k-points): 11 s on 4 vCPUs (AMD EPYC).", "Our DFT code, r²SCAN DFPT Γ-point phonons, permittivity and Born charges with their ground state (12 atoms, 48 k-points, further k-points of its own for the field's response): 44 s on 16 vCPUs (AMD EPYC).", "Our DFT code, r²SCAN DFPT Γ-point phonons with their ground state (12 atoms, 210 k-points): 83 s on 16 vCPUs (AMD EPYC).", "pydefect, finite-size charge corrections, 28 runs: 2 to 4 s each on 4 vCPUs (AMD EPYC), summing to 81 s.", "Its runs, timed or not, include those on the perfect crystal, and the semilocal search for the defect's structures."]}}